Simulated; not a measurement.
{"what": "the O 1s and Zn 2p XPS lines at a defect", "defect": "a vacancy of In", "passivant": "2 H", "place": "2.3 Å into the amorphous In₃GaZn₂O₈ from interface 1, amorphous In₃GaZn₂O₈ under amorphous Al₂O₃", "stack": "amorphous Al₂O₃ on amorphous In₃GaZn₂O₈", "series": ["XPS lines: H at one In vacancy (at In3, a vacancy of In) in a stack of amorphous Al₂O₃ on amorphous In₃GaZn₂O₈, by the number of passivating atoms"], "model": "The clean cell has 270 atoms and is 11.0 × 11.0 Å in the plane. It repeats 15 Å of amorphous In₃GaZn₂O₈ and 12 Å of amorphous Al₂O₃, with no vacuum. The periodic stack has 15 Å of amorphous In₃GaZn₂O₈ and 12 Å of amorphous Al₂O₃, with two abrupt interfaces and no hydrogen. Both glasses were melted and quenched together, with walls to keep their cations from mixing, on the learned potential NEP89, and then annealed on the learned potential PET-MAD, while a restraint kept the layers from polarising along the normal. This one was chosen from 8 that r²SCAN relaxed, by their energies, gaps, built-in fields and odd coordinations. It was quenched as InGaZnO₄, and In then replaced half of the Ga, evenly in depth and on the sites with more neighbours. r²SCAN aged it by keeping whichever of 882 local disturbances lowered it, and relaxed its atoms and its period at a fixed area. The glass rearranged on that replacement, with atoms moving by up to 2.1 Å, so a site may have other neighbours than in the InGaZnO₄ stack. It is one model of many possible local structures.", "method": "XPS binding energies by ΔSCF in VASP 6.6.1, with plane waves to 420 eV and PAW potentials, in the screened hybrid HSE06, the meta-GGA r²SCAN and the GGA PBEsol, each self-consistent. A binding energy is the total energy with one core electron taken from one atom, less the ground state's, with the atoms held. The valence electrons relax about the hole. The hole is spherical and has no spin, and the other core electrons are frozen, so there are no multiplets, spin–orbit splittings, satellites or widths. The structures were relaxed beforehand in our DFT code's HSE06. The runs have the one k-point (¼, ¼, ¼). The electron leaves the cell, and the hole's periodic images are removed by this study's own solution of Komsa and Pasquarello's model, with the layers' calculated optical permittivities. That leaves a lone hole at its nearest interface, with the thick layer on each side going on for ever, and with any layer of under 8.5 Å between them as it is. No layer has free carriers. The defect has the lowest form that a search found near its site, from starts that were built by rule or proposed by learned potentials. It's named as it was built, and its bonds show what it became. Only a few of the added and near atoms have a hole. Most near ones were picked for a bond to an added atom or for the largest change of their potential in our DFT code, so they aren't typical. Each charge has the spin that a search for lower electronic states found in our DFT code, and keeps it with the hole. Of the charges that stayed at the defect, those given are up to three that HSE06 has lowest as the Fermi level crosses the upper half of the gap of amorphous In₃GaZn₂O₈, with the one at its top, and the neutral one of a bare O vacancy. None under −4 was tried, and those over +4 only for some impurities and added protons. The defect's own images are removed by that model too, with static permittivities, and its cell is lined up with the clean stack at the far atoms. The PAW files are Al_GW, Ga_d, H, In_d, O and Zn. VASP's warning from BRMIX comes once, as a charged cell's run starts from neutral atoms' densities, and is harmless there. Where mixing didn't settle, a run went on by direct minimisation, and any error from FEXCP is that first try's.", "known_errors": "Against measurements, this study's HSE06 values (r²SCAN's at metals) were off on average by 0.32 eV (28.4%) in 55 shifts of atoms at interfaces or defects (with the right sign in 50 of the 51 of 0.3 eV or more), 0.33 eV (12.1%) in 16 shifts between layers (with the right sign in 16 of the 16 of 0.3 eV or more) and 0.42 eV (42% of a typical shift of 1 eV) in 38 lines counted from another element's or from a metal's Fermi level. Our marks are 25% with nine right signs in ten for each of the first two groups, and 0.5 eV for the third. By those, the first misses. Without GeO₂'s values, whose miss led us to change Ge's PAW file, the first group was 0.29 eV (26.6%) off, and the first misses. 49 more measured values have no calculated one. A measured peak's assignment to a bonding is itself often inferred, and some were measured on another shell, as Ga's and Ge's 3d. Of the shifts in the first two groups, O's 12 were 0.50 eV (32.1%) off. As a test of the frozen core, HSE06's shifts between gas molecules were set against all-electron ΔSCF in PySCF: O 1s was, on average over 15 shifts, 0.02 eV (1%) off; Zn 2p was, on average over 2 shifts, 0.07 eV (5%) too small. In r²SCAN, a cell of twice the area moved six shifts in three clean stacks by up to 0.04 eV (4% of a shift of 1 eV), and a 4 × 4 mesh of k-points by up to 0.01. A shift between two layers includes this model's interface dipole. Its error can only be judged from the band offsets, which have the functional's own error too. Over this study's defects the size checks average 0.02, 0.03 and 0.07 eV at charges 0, ±1 and ±2 (about 9, 3 and 6% of the initial-state changes), though far-reaching forms have none. At ±3 and ±4, where few have one, the correction for the defect's images averages 0.4 eV (25%). No higher charge has one, so those are the least sure. ", "notes": ["With the defect in charge +1, 4 bonds beyond the defect's own atoms have formed or broken, so the changes include a rearrangement of the stack."], "conventions": "A shift is positive where the binding energy is higher, and counts from a layer's mean line in the clean stack: O 1s and Zn 2p from that of the amorphous In₃GaZn₂O₈ and O 1s from that of the amorphous Al₂O₃. A mean line is that of the layer's regular inner atoms, with their mean initial state and the mean screening of up to three of them. A shift's initial-state part is that of the core's Kohn–Sham level in the ground state, and its final-state part is the rest, which comes from how the hole is screened. Where both layers have an element, each atom's shift counts from the layer in which it lies. No shift between the two layers is given, since this model's interface dipole is probably far from a real stack's. Each binding energy is calculated as a difference from the same line in a gas, and put on an absolute scale by the measured O 1s at 539.9 eV in H₂O (as given in Huang, J. Chem. Theory Comput., 20, 7990, 2024) and Zn 2p₃/₂ at 1029.1 eV in Zn (as given in J. Chem. Phys., 68, 696, 1978). A shift uses no measured value. The valence edge of amorphous In₃GaZn₂O₈ is its bulk's, at the layer's middle in the clean stack, in each functional's own bands, and a crystal's includes spin–orbit coupling. Its distance from this cell's last filled level is our DFT code's, with r²SCAN's for PBEsol. A measurement from the Fermi level is higher by that level's height over the edge. An IAO charge is an atom's charge in our DFT code's intrinsic atomic orbitals, in HSE06, without the hole. Atoms keep their numbers in the clean stack. A depth counts from the plane that divides two layers, which an interface's own atoms can lie on either side of. Interface 1 is amorphous In₃GaZn₂O₈ under amorphous Al₂O₃. Interface 2 is amorphous In₃GaZn₂O₈ over amorphous Al₂O₃. Added atoms follow the last. A change is an atom's binding energy with the defect, less its own in the clean stack. Places in Å count from the defect's centre, with z across the layers.", "mean_lines_of_the_clean_stack": [{"line": "Zn 2p", "layer": "amorphous In₃GaZn₂O₈", "inner_atoms": 12, "of_which_a_hole_counts_in_the_mean": 3, "shift_eV": "the zero", "Zn 2p₃/₂ binding energy from the valence edge of amorphous In₃GaZn₂O₈, eV": {"HSE06": 1019.12, "r²SCAN": 1019.8, "PBEsol": 1019.92}, "standard_deviation_of_their_initial_state_shifts_in_PBEsol_eV": 0.19, "slope_of_the_layer's_initial_state_shifts_along_z_in_PBEsol_eV_per_nm": 0.07, "part of the line that is screening by the other layers, in the continuum model, eV": 0.03}, {"line": "O 1s", "layer": "amorphous In₃GaZn₂O₈", "inner_atoms": 47, "of_which_a_hole_counts_in_the_mean": 3, "shift_eV": "the zero", "O 1s binding energy from the valence edge of amorphous In₃GaZn₂O₈, eV": {"HSE06": 527.79, "r²SCAN": 528.61, "PBEsol": 528.94}, "standard_deviation_of_their_initial_state_shifts_in_PBEsol_eV": 0.36, "slope_of_the_layer's_initial_state_shifts_along_z_in_PBEsol_eV_per_nm": 0.07, "part of the line that is screening by the other layers, in the continuum model, eV": 0.03}, {"line": "O 1s", "layer": "amorphous Al₂O₃", "inner_atoms": 37, "of_which_a_hole_counts_in_the_mean": 3, "shift_eV": "the zero", "standard_deviation_of_their_initial_state_shifts_in_PBEsol_eV": 0.4, "slope_of_the_layer's_initial_state_shifts_along_z_in_PBEsol_eV_per_nm": 0.36, "part of the line that is screening by the other layers, in the continuum model, eV": -0.06}], "the_same_atoms_in_the_clean_stack": [{"atom": "O268", "place": "0.6 Å into the amorphous In₃GaZn₂O₈ from interface 1", "bonds_angstrom": {"Al180": 1.864, "In3": 2.025, "In12": 2.167}, "bond_angles_degrees": [96, 99, 141], "iao_charge": -0.87, "O 1s shift, eV": {"HSE06": -0.38, "r²SCAN": -0.37, "PBEsol": -0.37}, "parts_of_PBEsol's_shift_eV": {"initial_state": -0.73, "final_state": 0.36}}, {"atom": "O246", "place": "1.8 Å into the amorphous In₃GaZn₂O₈ from interface 1", "bonds_angstrom": {"Zn47": 1.839, "Ga18": 1.839, "In40": 2.156}, "bond_angles_degrees": [96, 130, 133], "iao_charge": -0.99, "O 1s shift, eV": {"HSE06": -0.53, "r²SCAN": -0.47, "PBEsol": -0.42}, "parts_of_PBEsol's_shift_eV": {"initial_state": -0.78, "final_state": 0.36}}, {"atom": "Zn47", "place": "0.2 Å into the amorphous In₃GaZn₂O₈ from interface 1", "bonds_angstrom": {"O246": 1.839, "O216": 1.929, "O226": 2.017, "O240": 2.28}, "iao_charge": 1.53, "Zn 2p shift, eV": {"HSE06": 0.32, "r²SCAN": 0.34, "PBEsol": 0.36}, "parts_of_PBEsol's_shift_eV": {"initial_state": 0.12, "final_state": 0.24}}], "with_the_defect": [{"charge": "+1", "net_spin_moment_mu_B": 0, "Fermi levels at which our DFT code's HSE06 has it lowest of the charges that stayed at the defect, in eV over the valence edge of amorphous In₃GaZn₂O₈ where that layer comes nearest, in a gap of 2.26 eV": [0.86, 1.67], "place": "1.5 Å into the amorphous In₃GaZn₂O₈ from interface 1", "new_bonds_angstrom": {"Ga18–O129": 2.12, "In38–O224": 2.2, "Zn47–O268": 2.07, "O138–O266": 1.44, "O246–H272": 0.98, "O268–H271": 0.99}, "broken_bonds_angstrom": {"In6–O266": 2.99, "In36–O224": 3.76, "Zn47–O240": 3.21}, "atoms_with_a_hole": [{"atom": "O268", "which": "bonded to the added H", "place": "0.7 Å into the amorphous In₃GaZn₂O₈ from interface 1", "bonds_angstrom": {"H271": 0.993, "Al180": 1.988, "Zn47": 2.073, "In12": 2.389}, "iao_charge": -0.87, "O 1s shift, eV": {"HSE06": 1.42, "r²SCAN": 1.44, "PBEsol": 1.3}, "parts_of_PBEsol's_shift_eV": {"initial_state": 0.35, "final_state": 0.95}, "change_eV": {"HSE06": 1.8, "r²SCAN": 1.81, "PBEsol": 1.67}, "parts_of_PBEsol's_change_eV": {"initial_state": 1.08, "final_state": 0.59}}, {"atom": "O246", "which": "bonded to the added H", "place": "1.6 Å into the amorphous In₃GaZn₂O₈ from interface 1", "bonds_angstrom": {"H272": 0.98, "Zn47": 1.973, "Ga18": 1.982, "In40": 2.451}, "iao_charge": -0.84, "O 1s shift, eV": {"HSE06": 1.85, "r²SCAN": 1.86, "PBEsol": 1.69}, "parts_of_PBEsol's_shift_eV": {"initial_state": 0.78, "final_state": 0.91}, "change_eV": {"HSE06": 2.38, "r²SCAN": 2.33, "PBEsol": 2.1}, "parts_of_PBEsol's_change_eV": {"initial_state": 1.56, "final_state": 0.54}}, {"atom": "Zn47", "which": "1.3 Å from the defect's centre", "place": "0.7 Å into the amorphous In₃GaZn₂O₈ from interface 1", "bonds_angstrom": {"O216": 1.952, "O246": 1.973, "O226": 2.067, "O268": 2.073}, "iao_charge": 1.54, "Zn 2p shift, eV": {"HSE06": 1.01, "r²SCAN": 0.99, "PBEsol": 0.92}, "parts_of_PBEsol's_shift_eV": {"initial_state": 0.48, "final_state": 0.44}, "change_eV": {"HSE06": 0.69, "r²SCAN": 0.65, "PBEsol": 0.56}, "parts_of_PBEsol's_change_eV": {"initial_state": 0.36, "final_state": 0.2}}], "near_atoms_angstrom": {"Zn47": [0.35, -0.97, 0.82], "O268": [-0.1, 1.06, 0.81], "H271": [0.69, 1.41, 0.31], "O103": [-0.69, 0.1, -1.99], "O246": [-0.83, -2.23, -0.14], "O138": [2.1, 2.0, -0.31], "In40": [-2.45, -0.85, -1.36], "O266": [2.39, 1.03, -1.34], "O105": [-2.86, -0.58, 0.82], "H272": [-1.37, -2.66, 0.55], "Al180": [-0.1, 1.36, 2.78], "In12": [-1.29, 3.08, 0.41], "O260": [1.85, 1.43, 2.84], "O74": [-0.1, 3.61, -1.09], "Ga18": [-0.75, -3.46, -1.69], "O240": [-0.81, -2.75, 3.24], "Al149": [-3.82, -2.02, 0.99], "O130": [-3.93, -2.21, -0.75], "O204": [-2.74, -3.31, 1.55], "O253": [-1.73, -4.78, -0.84], "Ga8": [-2.94, -4.83, 0.49]}, "PBEsol's initial-state changes of the near atoms' lines, with no hole, eV": {"Zn47 2p": 0.36, "O268 1s": 1.08, "O103 1s": -0.37, "O246 1s": 1.56, "O138 1s": 1.9, "In40 3d": 0.29, "O266 1s": 1.19, "O105 1s": 0.38, "Al180 2p": 0.31, "In12 3d": 0.27, "O260 1s": 0.21, "O74 1s": -0.32, "Ga18 2p": 0.4, "O240 1s": -0.44, "Al149 2p": 0.39, "O130 1s": 0.31, "O204 1s": 0.52, "O253 1s": -0.05, "Ga8 2p": 0.18}}, {"charge": "−1", "net_spin_moment_mu_B": 0, "Fermi levels at which our DFT code's HSE06 has it lowest of the charges that stayed at the defect, in eV over the valence edge of amorphous In₃GaZn₂O₈ where that layer comes nearest, in a gap of 2.26 eV": [1.68, 2.26], "place": "2.0 Å into the amorphous In₃GaZn₂O₈ from interface 1", "new_bonds_angstrom": {"O105–Al153": 1.99, "O138–H272": 0.97, "O268–H271": 0.96}, "broken_bonds_angstrom": {"In6–O224": 2.67, "In40–O105": 3.16}, "atoms_with_a_hole": [{"atom": "O268", "which": "bonded to the added H", "place": "0.6 Å into the amorphous In₃GaZn₂O₈ from interface 1", "bonds_angstrom": {"H271": 0.962, "Al180": 1.913, "In12": 2.111}, "bond_angles_degrees": [103, 117, 140], "iao_charge": -0.8, "O 1s shift, eV": {"HSE06": 1.1, "r²SCAN": 1.13, "PBEsol": 0.99}, "parts_of_PBEsol's_shift_eV": {"initial_state": -0.3, "final_state": 1.29}, "change_eV": {"HSE06": 1.48, "r²SCAN": 1.5, "PBEsol": 1.36}, "parts_of_PBEsol's_change_eV": {"initial_state": 0.43, "final_state": 0.93}}, {"atom": "O246", "which": "3.8 Å from the defect's centre", "place": "1.8 Å into the amorphous In₃GaZn₂O₈ from interface 1", "bonds_angstrom": {"Zn47": 1.836, "Ga18": 1.858, "In40": 2.174}, "bond_angles_degrees": [95, 129, 134], "iao_charge": -0.99, "O 1s shift, eV": {"HSE06": -0.78, "r²SCAN": -0.7, "PBEsol": -0.61}, "parts_of_PBEsol's_shift_eV": {"initial_state": -0.95, "final_state": 0.34}, "change_eV": {"HSE06": -0.25, "r²SCAN": -0.23, "PBEsol": -0.19}, "parts_of_PBEsol's_change_eV": {"initial_state": -0.17, "final_state": -0.02}}, {"atom": "Zn47", "which": "3.5 Å from the defect's centre", "place": "0.3 Å into the amorphous In₃GaZn₂O₈ from interface 1", "bonds_angstrom": {"O246": 1.836, "O216": 1.934, "O226": 2.019}, "bond_angles_degrees": [98, 116, 141], "iao_charge": 1.53, "Zn 2p shift, eV": {"HSE06": 0.11, "r²SCAN": 0.14, "PBEsol": 0.19}, "parts_of_PBEsol's_shift_eV": {"initial_state": -0.07, "final_state": 0.26}, "change_eV": {"HSE06": -0.21, "r²SCAN": -0.2, "PBEsol": -0.17}, "parts_of_PBEsol's_change_eV": {"initial_state": -0.2, "final_state": 0.03}}], "near_atoms_angstrom": {"H272": [1.12, 0.44, -0.31], "H271": [-1.0, -0.48, 0.64], "O268": [-1.23, 0.09, 1.38], "O138": [1.58, 1.2, 0.09], "O266": [1.51, -0.83, -1.48], "O103": [-1.46, -1.07, -1.5], "O74": [-0.97, 2.42, -0.6], "Zn44": [0.7, 2.93, 0.26], "In12": [-2.17, 1.92, 0.91], "In6": [0.14, -2.06, -2.37], "In14": [2.49, 1.06, 1.96], "Al180": [-0.94, 0.22, 3.27], "In38": [1.95, 0.72, -2.77], "Zn59": [3.26, -1.05, -0.53], "O132": [-0.21, 0.64, -3.42], "Zn47": [-0.78, -2.98, 1.73], "O226": [-0.6, -1.65, 3.24], "O246": [-1.78, -3.31, 0.23], "In40": [-3.15, -2.11, -0.96], "O104": [1.54, 2.76, -2.47], "O84": [4.04, 0.14, 0.88]}, "PBEsol's initial-state changes of the near atoms' lines, with no hole, eV": {"O268 1s": 0.43, "O138 1s": 0.13, "O266 1s": -0.81, "O103 1s": -0.9, "O74 1s": -0.9, "Zn44 2p": -0.43, "In12 3d": -0.24, "In6 3d": -0.41, "In14 3d": -0.03, "Al180 2p": -0.09, "In38 3d": -0.42, "Zn59 2p": -0.26, "O132 1s": -0.3, "Zn47 2p": -0.2, "O226 1s": -0.2, "O246 1s": -0.17, "In40 3d": -0.14, "O104 1s": -0.29, "O84 1s": -0.06}}], "agreement_of_the_functionals_on_the_changes": {"margin": 0.1, "all methods": {"on_each_atom's_sign": {"agree": 6, "disagree": 0}, "on_each_pair's_order": {"agree": 14, "disagree": 0, "too_close_to_tell": 1}}, "r²SCAN against HSE06": {"on_each_atom's_sign": {"agree": 6, "disagree": 0}, "on_each_pair's_order": {"agree": 14, "disagree": 0, "too_close_to_tell": 1}, "mean_difference": -0.005, "mean_absolute_difference_as_percent_of_the_mean_size": 2.2, "mean_absolute_difference_in_changes_between_atoms_as_percent_of_their_mean_size": 2.7}, "PBEsol against HSE06": {"on_each_atom's_sign": {"agree": 6, "disagree": 0}, "on_each_pair's_order": {"agree": 14, "disagree": 0, "too_close_to_tell": 1}, "mean_difference": -0.0933, "mean_absolute_difference_as_percent_of_the_mean_size": 11.2, "mean_absolute_difference_in_changes_between_atoms_as_percent_of_their_mean_size": 11.1}}, "median minutes for one hole on 32 CPUs, with each functional starting from the last one's orbitals": {"PBEsol": 5.5, "r²SCAN": 5.5, "HSE06": 48.9}, "run_times": ["single points of the ground state in VASP, in PBEsol, then r²SCAN, then HSE06, 3 runs (270 to 271 atoms): 4,761 to 5,388 s each on 32 vCPUs (AMD EPYC, Intel Xeon).", "single points with a core hole in VASP, in PBEsol, then r²SCAN, then HSE06, 18 runs (270 to 271 atoms): 2,311 to 4,992 s each on 32 vCPUs (AMD EPYC, Intel Xeon)."]}